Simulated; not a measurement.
{"formula": "C13H12Cl3N3Zn", "space_group": "P-1", "property": "spin–orbit splittings at the band edges", "method": {"name": "r²SCAN with spin–orbit coupling", "program": "dft", "known_error": "In our tests on 11 semiconductors with no atom heavier than tellurium, r²SCAN's split-off energies were typically 5% under the measured ones (in Carrier and Wei, arXiv:cond-mat/0403409), while its gaps are usually too narrow, and its spin splittings have had only one test against measurement (Sakano et al., arXiv:1205.3005)."}, "notes": ["The bands, and so the gap, were made self-consistent with spin–orbit coupling, with no atom moved.", "The crystal has an inversion, which with time reversal keeps every level twofold, so no band's spins are split.", "Coordinates of k are in the reciprocal axes of the conventional cell."], "caution": "The crystal's structure or ground state is in some doubt; see the notes after the results.", "values": {"r²SCAN_gap_without_the_coupling_eV": 1.91, "r²SCAN_gap_with_the_coupling_eV": 1.91, "valence_top_at": "near k = (0, 0.42, −0.17)", "conduction_bottom_at": "zone-boundary point k = (0, 0.5, 0.5)", "valence_spin_splitting_meV": 0, "valence_spin_splitting_coefficient_α_eV_Å": 0, "conduction_spin_splitting_meV": 0, "conduction_spin_splitting_coefficient_α_eV_Å": 0}, "structure": {"cell": {"a": 6.56, "b": 9.527, "c": 12.057, "alpha": 85.92, "beta": 75.62, "gamma": 75.28}, "sites": [["N", "2i", 0.1965, 0.3267, 0.2871], ["N", "2i", 0.2481, 0.9541, 0.6324], ["N", "2i", 0.2361, 0.6231, 0.9521], ["H", "2i", 0.1664, 0.575, 0.1735], ["H", "2i", 0.2069, 0.2278, 0.3249], ["H", "2i", 0.1934, 0.7114, 0.0045], ["H", "2i", 0.206, 0.8781, 0.8515], ["H", "2i", 0.1439, 0.4149, 0.338], ["H", "2i", 0.2764, 0.9535, 0.545], ["H", "2i", 0.3067, 0.1094, 0.1441], ["H", "2i", 0.3303, 0.7133, 0.5124], ["H", "2i", 0.3607, 0.9995, 0.6516], ["H", "2i", 0.3754, 0.1312, 0.9346], ["H", "2i", 0.388, 0.2917, 0.759], ["H", "2i", 0.3781, 0.4621, 0.5891], ["Zn", "2i", 0.0373, 0.8849, 0.3114], ["C", "2i", 0.2138, 0.4786, 0.1214], ["C", "2i", 0.2471, 0.7876, 0.7938], ["C", "2i", 0.2338, 0.3414, 0.1731], ["C", "2i", 0.2537, 0.4905, 0.0033], ["C", "2i", 0.2716, 0.8097, 0.6775], ["C", "2i", 0.2692, 0.6461, 0.8374], ["C", "2i", 0.2951, 0.2149, 0.1027], ["C", "2i", 0.3184, 0.6921, 0.6029], ["C", "2i", 0.3137, 0.3655, 0.9313], ["C", "2i", 0.323, 0.5251, 0.7641], ["C", "2i", 0.3323, 0.2271, 0.9869], ["C", "2i", 0.3458, 0.3855, 0.8139], ["C", "2i", 0.3453, 0.5528, 0.6456], ["Cl", "2i", 0.0283, 0.3134, 0.5934], ["Cl", "2i", 0.0947, 0.885, 0.1209], ["Cl", "2i", 0.3075, 0.9649, 0.3543]], "relaxed_in": "r²SCAN+rVV10", "starting_structure": "a measured one from the Crystallography Open Database"}, "ground_state": {"method": "r²SCAN+rVV10", "program": "dft", "energy_above_hull_meV_per_atom": 152, "magnetic_order": "none"}, "notes_on_the_results": {"notes": ["Without the coupling, neither edge is a threefold level that lies clear of the other bands, so no split-off energy is given.", "The remaining notes are on the crystal's structure and ground state.", "In our tests on crystals of molecules, so narrow a gap in r²SCAN+rVV10 was typically 25 to 40% narrower than HSE06's, which may itself be too narrow."]}, "run_times": {"this_property": ["r²SCAN single point, 2 runs (64 atoms): 10 s (18 k-points) and 36 s (72 k-points) on 16 vCPUs (Intel Xeon).", "r²SCAN single point with band energies, 2 runs (64 atoms, 18 k-points): 25 s (bands at 30 k-points) and 30 s (bands at 81 k-points) on 16 vCPUs (Intel Xeon).", "r²SCAN+SOC single point with band energies (64 atoms, 18 k-points, with a search for the band edges over many further k-points): 38 s on 16 vCPUs (Intel Xeon).", "Together these used 37 vCPU-minutes."]}}